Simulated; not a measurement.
{"formula": "Rh2SnP", "space_group": "P2_1/c", "property": "optical response and colour of a metal", "method": {"name": "r²SCAN", "program": "dft", "known_error": "In our tests on 21 metals, its reflectance near 633 nm missed the measured one by 4 percentage points in the median, but by 19 to 28 in copper, TiN and AuAl₂, and in an earlier test by 38 in VN."}, "notes": ["The spectrum is that of independent particles, without local fields or spin–orbit coupling. The free electrons' damping isn't calculated, but taken as 0.1 eV. The transitions between bands are smeared by 0.1 eV, and their lifetimes, which would smooth peaks and dips, are left out.", "A reflectance is a flat surface's at normal incidence, and the colour is that of its mirror reflection in daylight. They and ε are means over polarisations. The film is free-standing and has that mean ε, and the sunlight is AM1.5G. The sphere is far smaller than the wavelength, and a value for a range is a mean over photon energy."], "caution": "Some of these results are doubtful; see the notes after them.", "values": {"unscreened_plasma_energy_of_free_electrons_eV": null, "polarisation_of_plasmon_and_onset": "none, as they are those of the mean ε", "lowest_plasmon_eV": null, "interband_onset_eV": null, "reflectance_percent": {"450 nm": 49, "550 nm": 53, "633 nm": 53, "650 nm": 53}, "permittivity_at_633_nm": {"ε1": 10, "ε2": 23}, "interband_ε2": {"0.5 eV": 37, "0.75 eV": 24, "1 eV": 23, "1.25 eV": 24, "1.5 eV": 24, "2 eV": 22, "3 eV": 15, "5 eV": 12}, "colour_CIELAB": {"L*": 78, "a*": -2, "b*": 4, "C*": 4}, "sunlight_absorbed_by_an_opaque_piece_percent": 48, "daylight_through_a_10_nm_film_percent": 20, "width_of_hyperbolic_range_eV": 0.0, "absorption_of_a_small_sphere_in_water_um2_per_um3": {"400 to 700 nm": 11, "700 to 1350 nm": 3.1}, "mean_interband_ε2_from_800_to_2500_nm": 25}, "structure": {"cell": {"a": 7.26, "b": 6.277, "c": 5.578, "beta": 90.38}, "sites": [["Rh", "4e", 0.0907, 0.2043, 0.4987], ["Rh", "4e", 0.3182, 0.7128, 0.0075], ["Sn", "4e", 0.3857, 0.1036, 0.211], ["P", "4e", 0.1183, 0.5603, 0.3048]], "relaxed_in": "r²SCAN", "starting_structure": "a calculated one from the Alexandria database"}, "ground_state": {"method": "r²SCAN", "program": "dft", "energy_above_hull_meV_per_atom": 0, "magnetic_order": "none"}, "notes_on_the_results": {"notes": ["In this method it is a semimetal, whose few free carriers depend on how the Fermi level is smeared. Their plasma energy comes out about 1.4 eV (2.1 at 7° from a, 1.0 along b and 0.9 nearly perpendicular to the ab plane), which is too rough to count as a value, and the plasmon gets none either.", "The mean ε₂ of the transitions between bands is already over 1 at 0.3 eV, the lowest energy that is looked at, so no onset is given.", "At 633 nm, by axis, ε is 0.29 + 22i along a, 10 + 32i along b and 19 + 14i along c. Depending on the polarisation, the reflectance runs from 45 to 57%, a contrast of 12 points.", "The absorption of a small sphere of it in water has no strong, clear peak between 0.5 and 5 eV, but rises to 38 μm² per μm³ by 5 eV. The sphere's plasmon needs ε₁ near −3.5 and a small ε₂.", "From 2.23 eV to 2.83 eV, ε₁ is negative for one polarisation and positive for another, and that is the widest of several such stretches. But to count as hyperbolic it has to be larger in size than ε₂ in both, and no such range is 0.05 eV wide. Within that stretch it comes nearest at 2.64 eV, where ε is −1.4 + 15i along a and 12 + 18i along c."]}, "run_times": {"this_property": ["r²SCAN single point with independent-particle optics (16 atoms, 240 k-points, 120-point k-mesh for the optics, 224 bands, k·p interpolation between the k-points): 68 s on 16 vCPUs (Intel Xeon)."]}}